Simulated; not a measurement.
{"series": "The ions of IrH(CO)ₙ, in the gas", "what_changes": "the number of CO ligands, n", "about": "These values are gathered from the members' own records, and the series may have further members that aren't given here. A pair of members is compared in the methods that have both. The methods disagree on it if two put it in opposite orders, each by more than any stated margin, and it's otherwise too close to tell if one is within that margin. Signs are counted likewise. A percentage is null where the mean size is within the margin. Agreement between methods doesn't show that they're right.", "quantities": [{"quantity": "the vertical ionisation energy, in eV", "methods_and_checks": ["Single points in PySCF, in a triple-zeta basis with diffuse functions (quadruple zeta for CCSD(T)), on ωB97X-D3(BJ) structures, with a shared spin–orbit shift and, unless the value is vertical, zero-point energy. A member may never have been made. The check that follows covers only the members that are marked as within it. On 24 measured vertical ionisation energies of transition metals' compounds (d⁰ and d¹⁰ halides and oxides, metallocenes and two carbonyls), ωB97M-V is off by a mean of 0.22 eV (2.3%), which passes the limit of 5% that was set beforehand, as do its trends."], "members": [{"member": "IrH", "ωB97M-V": 8.81, "PBE0-D3(BJ)": 8.82, "r²SCAN-D4": 8.83, "B2GP-PLYP-D3(BJ)": 8.82, "CCSD(T)": 8.74}, {"member": "IrH(CO)", "ωB97M-V": 8.19, "PBE0-D3(BJ)": 8.31, "r²SCAN-D4": 8.38, "B2GP-PLYP-D3(BJ)": 8.5, "CCSD(T)": 8.46}, {"member": "IrH(CO)2", "ωB97M-V": 8.36, "PBE0-D3(BJ)": 8.54, "r²SCAN-D4": 8.65, "B2GP-PLYP-D3(BJ)": 8.69, "CCSD(T)": 8.6}, {"member": "IrH(CO)3", "ωB97M-V": 8.52, "PBE0-D3(BJ)": 8.67, "r²SCAN-D4": 8.77, "B2GP-PLYP-D3(BJ)": 8.84, "CCSD(T)": 8.72}, {"member": "IrH(CO)4", "ωB97M-V": 8.99, "PBE0-D3(BJ)": 9.12, "r²SCAN-D4": 9.15, "B2GP-PLYP-D3(BJ)": 9.22}], "agreement": {"margin": 0.05, "all methods": {"on_each_member's_sign": {"agree": 5, "disagree": 0}, "on_each_pair's_order": {"agree": 9, "disagree": 0, "too_close_to_tell": 1}}, "PBE0-D3(BJ) against ωB97M-V": {"on_each_member's_sign": {"agree": 5, "disagree": 0}, "on_each_pair's_order": {"agree": 10, "disagree": 0}, "mean_difference": 0.118, "mean_absolute_difference_as_percent_of_the_mean_size": 1.4, "mean_absolute_difference_in_changes_between_members_as_percent_of_their_mean_size": 18.0}, "r²SCAN-D4 against ωB97M-V": {"on_each_member's_sign": {"agree": 5, "disagree": 0}, "on_each_pair's_order": {"agree": 10, "disagree": 0}, "mean_difference": 0.182, "mean_absolute_difference_as_percent_of_the_mean_size": 2.1, "mean_absolute_difference_in_changes_between_members_as_percent_of_their_mean_size": 30.7}, "B2GP-PLYP-D3(BJ) against ωB97M-V": {"on_each_member's_sign": {"agree": 5, "disagree": 0}, "on_each_pair's_order": {"agree": 9, "disagree": 0, "too_close_to_tell": 1}, "mean_difference": 0.24, "mean_absolute_difference_as_percent_of_the_mean_size": 2.8, "mean_absolute_difference_in_changes_between_members_as_percent_of_their_mean_size": 35.6}, "CCSD(T) against ωB97M-V": {"on_each_member's_sign": {"agree": 4, "disagree": 0}, "on_each_pair's_order": {"agree": 5, "disagree": 0, "too_close_to_tell": 1}, "mean_difference": 0.16, "mean_absolute_difference_as_percent_of_the_mean_size": 2.3, "mean_absolute_difference_in_changes_between_members_as_percent_of_their_mean_size": 52.5}}}, {"quantity": "the adiabatic ionisation energy, in eV", "methods_and_checks": ["Single points in PySCF, in a triple-zeta basis with diffuse functions (quadruple zeta for CCSD(T)), on ωB97X-D3(BJ) structures, with a shared spin–orbit shift and, unless the value is vertical, zero-point energy. A member may never have been made. Each ion has the lowest form that any start reached. Other isomers weren't searched for, and may lie lower. The check that follows covers only the members that are marked as within it. On 23 measured adiabatic ionisation energies of transition metals' compounds (small oxides, carbonyls, Cp compounds and three monofluorides), ωB97M-V is off by a mean of 0.22 eV (2.9%), which passes the limit of 5% that was set beforehand, as do its trends."], "members": [{"member": "IrH", "ωB97M-V": 8.81, "PBE0-D3(BJ)": 8.82, "r²SCAN-D4": 8.83, "B2GP-PLYP-D3(BJ)": 8.82, "CCSD(T)": 8.74}, {"member": "IrH(CO)", "ωB97M-V": 8.08, "PBE0-D3(BJ)": 8.27, "r²SCAN-D4": 8.38, "B2GP-PLYP-D3(BJ)": 8.46, "CCSD(T)": 8.4}, {"member": "IrH(CO)2", "ωB97M-V": 7.91, "PBE0-D3(BJ)": 8.18, "r²SCAN-D4": 8.36, "B2GP-PLYP-D3(BJ)": 8.33, "CCSD(T)": 8.19}, {"member": "IrH(CO)3", "ωB97M-V": 8.34, "PBE0-D3(BJ)": 8.6, "r²SCAN-D4": 8.77, "B2GP-PLYP-D3(BJ)": 8.76, "CCSD(T)": 8.59}, {"member": "IrH(CO)4", "ωB97M-V": 8.08, "PBE0-D3(BJ)": 8.28, "r²SCAN-D4": 8.38, "B2GP-PLYP-D3(BJ)": 8.36}], "agreement": {"margin": 0.05, "all methods": {"on_each_member's_sign": {"agree": 5, "disagree": 0}, "on_each_pair's_order": {"agree": 7, "disagree": 0, "too_close_to_tell": 3}}, "PBE0-D3(BJ) against ωB97M-V": {"on_each_member's_sign": {"agree": 5, "disagree": 0}, "on_each_pair's_order": {"agree": 9, "disagree": 0, "too_close_to_tell": 1}, "mean_difference": 0.186, "mean_absolute_difference_as_percent_of_the_mean_size": 2.3, "mean_absolute_difference_in_changes_between_members_as_percent_of_their_mean_size": 28.6}, "r²SCAN-D4 against ωB97M-V": {"on_each_member's_sign": {"agree": 5, "disagree": 0}, "on_each_pair's_order": {"agree": 7, "disagree": 0, "too_close_to_tell": 3}, "mean_difference": 0.3, "mean_absolute_difference_as_percent_of_the_mean_size": 3.6, "mean_absolute_difference_in_changes_between_members_as_percent_of_their_mean_size": 48.1}, "B2GP-PLYP-D3(BJ) against ωB97M-V": {"on_each_member's_sign": {"agree": 5, "disagree": 0}, "on_each_pair's_order": {"agree": 8, "disagree": 0, "too_close_to_tell": 2}, "mean_difference": 0.302, "mean_absolute_difference_as_percent_of_the_mean_size": 3.7, "mean_absolute_difference_in_changes_between_members_as_percent_of_their_mean_size": 46.6}, "CCSD(T) against ωB97M-V": {"on_each_member's_sign": {"agree": 4, "disagree": 0}, "on_each_pair's_order": {"agree": 6, "disagree": 0}, "mean_difference": 0.195, "mean_absolute_difference_as_percent_of_the_mean_size": 2.8, "mean_absolute_difference_in_changes_between_members_as_percent_of_their_mean_size": 40.5}}}, {"quantity": "the adiabatic electron affinity, in eV", "methods_and_checks": ["Single points in PySCF, in a triple-zeta basis with diffuse functions (quadruple zeta for CCSD(T)), on ωB97X-D3(BJ) structures, with a shared spin–orbit shift and, unless the value is vertical, zero-point energy. A member may never have been made. Each ion has the lowest form that any start reached. Other isomers weren't searched for, and may lie lower. The check that follows covers only the members that are marked as within it. On 36 measured adiabatic electron affinities of transition metals' compounds (mostly oxides and carbonyls, with only two halides), ωB97M-V is off by a mean of 0.20 eV (9.8%), which passes the limit of 12% that was set beforehand, as do its trends."], "members": [{"member": "IrH", "note": "The spin–orbit shift, which is only rough for a transition metal's ions, is 0.11 eV for this value. In the reference determinant of B2GP-PLYP-D3(BJ), IrH⁻ is a mixture of spins (⟨S²⟩ is 1.06, against 0.75 for a pure doublet), which makes B2GP-PLYP-D3(BJ) less sure.", "ωB97M-V": 1.14, "PBE0-D3(BJ)": 1.19, "r²SCAN-D4": 1.3, "B2GP-PLYP-D3(BJ)": 1.18, "CCSD(T)": 1.42}, {"member": "IrH(CO)", "note": "The spin–orbit shift, which is only rough for a transition metal's ions, is 0.33 eV for this value.", "ωB97M-V": 2.1, "PBE0-D3(BJ)": 1.99, "r²SCAN-D4": 2.01, "B2GP-PLYP-D3(BJ)": 2.05, "CCSD(T)": 2.01}, {"member": "IrH(CO)2", "ωB97M-V": 1.59, "PBE0-D3(BJ)": 1.71, "r²SCAN-D4": 1.83, "B2GP-PLYP-D3(BJ)": 1.78, "CCSD(T)": 1.68}, {"member": "IrH(CO)3", "ωB97M-V": 1.31, "PBE0-D3(BJ)": 1.51, "r²SCAN-D4": 1.63, "B2GP-PLYP-D3(BJ)": 1.37, "CCSD(T)": 1.33}, {"member": "IrH(CO)4", "ωB97M-V": 0.46, "PBE0-D3(BJ)": 0.7, "r²SCAN-D4": 0.87, "B2GP-PLYP-D3(BJ)": 0.54}], "agreement": {"margin": 0.05, "all methods": {"on_each_member's_sign": {"agree": 5, "disagree": 0}, "on_each_pair's_order": {"agree": 9, "disagree": 1}}, "PBE0-D3(BJ) against ωB97M-V": {"on_each_member's_sign": {"agree": 5, "disagree": 0}, "on_each_pair's_order": {"agree": 10, "disagree": 0}, "mean_difference": 0.1, "mean_absolute_difference_as_percent_of_the_mean_size": 10.9, "mean_absolute_difference_in_changes_between_members_as_percent_of_their_mean_size": 22.8}, "r²SCAN-D4 against ωB97M-V": {"on_each_member's_sign": {"agree": 5, "disagree": 0}, "on_each_pair's_order": {"agree": 10, "disagree": 0}, "mean_difference": 0.208, "mean_absolute_difference_as_percent_of_the_mean_size": 18.5, "mean_absolute_difference_in_changes_between_members_as_percent_of_their_mean_size": 31.1}, "B2GP-PLYP-D3(BJ) against ωB97M-V": {"on_each_member's_sign": {"agree": 5, "disagree": 0}, "on_each_pair's_order": {"agree": 10, "disagree": 0}, "mean_difference": 0.064, "mean_absolute_difference_as_percent_of_the_mean_size": 6.4, "mean_absolute_difference_in_changes_between_members_as_percent_of_their_mean_size": 13.9}, "CCSD(T) against ωB97M-V": {"on_each_member's_sign": {"agree": 4, "disagree": 0}, "on_each_pair's_order": {"agree": 5, "disagree": 1}, "mean_difference": 0.075, "mean_absolute_difference_as_percent_of_the_mean_size": 7.8, "mean_absolute_difference_in_changes_between_members_as_percent_of_their_mean_size": 37.3}}}, {"quantity": "the peak of the total cross section for ionisation by electrons, in Å²", "methods_and_checks": ["The binary-encounter-Bethe (BEB) model, on PySCF's Hartree–Fock orbitals with its threshold moved to DFT's ionisation energy, or on G₀W₀'s levels from ωB97X-D3(BJ). Both have core potentials beyond Ne. On 1 measured peak cross section of a transition metal's compound, BEB on Hartree–Fock's levels is off by 0.30 Å² (2.0%), but that is too few to judge."], "members": [{"member": "IrH", "BEB on Hartree–Fock's levels": 7.54, "BEB on G₀W₀'s levels": 8.66}, {"member": "IrH(CO)", "BEB on Hartree–Fock's levels": 9.8, "BEB on G₀W₀'s levels": 11.3}, {"member": "IrH(CO)2", "BEB on Hartree–Fock's levels": 11.8, "BEB on G₀W₀'s levels": 13.8}, {"member": "IrH(CO)3", "BEB on Hartree–Fock's levels": 13.6, "BEB on G₀W₀'s levels": 16.0}, {"member": "IrH(CO)4", "BEB on Hartree–Fock's levels": 15.6, "BEB on G₀W₀'s levels": 18.2}], "agreement": {"BEB on G₀W₀'s levels against BEB on Hartree–Fock's levels": {"on_each_member's_sign": {"agree": 5, "disagree": 0}, "on_each_pair's_order": {"agree": 10, "disagree": 0}, "mean_difference": 1.92, "mean_absolute_difference_as_percent_of_the_mean_size": 16.5, "mean_absolute_difference_in_changes_between_members_as_percent_of_their_mean_size": 19.4}}}, {"quantity": "the mean static electronic polarisability, in Å³", "methods_and_checks": ["ωB97M-V without its VV10 term, in PySCF, with all electrons in x2c-TZVPPall and diffuse functions. The polarisability is the electronic part alone, from the dipole in small static fields. The check that follows covers only the members that are marked as within it. On 16 measured polarisabilities (of hydrides, halides, three metallocenes and OsO4), ωB97M-V is off by a mean of 0.31 Å³ (3.6%), which passes the limit of 6% that was set beforehand, as do its trends."], "members": [{"member": "IrH", "ωB97M-V": 6.02}, {"member": "IrH(CO)", "ωB97M-V": 8.45}, {"member": "IrH(CO)2", "ωB97M-V": 11.0}, {"member": "IrH(CO)3", "ωB97M-V": 12.8}, {"member": "IrH(CO)4", "ωB97M-V": 14.6}]}]}